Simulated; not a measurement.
{"formula": "Ti2GeSi3", "space_group": "C222_1", "property": "core-level shift in X-ray photoemission", "of": {"line": "Si 2p", "reference": "silicon, in space group 227"}, "method": {"name": "r²SCAN without spin–orbit coupling, with a core electron lifted to the Fermi level on one atom in a supercell of 36 atoms, and the valence electrons relaxed (ΔSCF). Our own script subtracts the reference crystal's result", "program": "VASP 6.6.1, with our DFT code and pydefect 0.10.1 for a charged supercell's images", "known_error": "In our tests on 43 lines of metals it missed the measured shifts by 0.3 eV on average, and Pd's and Pt's in intermetallics were about 0.6 too high."}, "notes": ["The reference is counted from its valence band's top, so the shift is higher than it would be from its Fermi level, by up to its gap. The reference's hole is corrected for its periodic images, and that is subtracted with it.", "The sites of Si are numbered as the structure lists them, and a value without a site is the mean over its atoms.", "A positive shift is a higher binding energy than the reference's. The initial-state part is from the level's depth in the ground state, and the screening part is positive where the hole is screened less well than in the reference. Satellites, vibrations and surfaces are left out.", "The level's depth is from the crystal's own cell, and the screening part from two runs of the supercell with the same settings, with the hole and without. There the hole's atom is a species of its own, and the others may have softer PAW files.", "The reference was calculated at its measured structure."], "values": {"binding_energy_from_the_fermi_level_eV": 98.8, "binding_energy_shift_eV": 0.01, "initial_state_part_eV": 0.42, "screening_part_eV": -0.42, "binding_energy_from_the_fermi_level_by_site_eV": {"Si1": 98.77, "Si2": 98.81}, "binding_energy_shift_by_site_eV": {"Si1": -0.02, "Si2": 0.02}, "initial_state_part_by_site_eV": {"Si1": 0.39, "Si2": 0.44}, "screening_part_by_site_eV": {"Si1": -0.41, "Si2": -0.42}, "counted_from": "the Fermi level", "reference_counted_from": "the valence band's top"}, "structure": {"cell": {"a": 4.843, "b": 8.335, "c": 8.581}, "sites": [["Ti", "4a", 0.2472, 0, 0], ["Ti", "4b", 0, 0.751, 0.25], ["Ge", "4b", 0, 0.4146, 0.25], ["Si", "4b", 0, 0.0873, 0.25], ["Si", "8c", 0.244, 0.1638, 0.4968]], "relaxed_in": "r²SCAN", "starting_structure": "an ordered model of a disordered alloy, made by putting other elements into a structure from the Materials Project or the Crystallography Open Database and relaxing it with the learned potential PET-OMat"}, "ground_state": {"method": "r²SCAN", "program": "our DFT code", "energy_above_hull_meV_per_atom": 65, "magnetic_order": "none"}, "run_times": {"this_property": ["Our DFT code, r²SCAN DFPT permittivity and Born charges with their ground state (2 atoms, 9×9×9 k-mesh, further k-points of its own for the field's response): 3 s on 4 vCPUs (AMD EPYC).", "pydefect, image-charge correction: 2 s on 4 vCPUs (AMD EPYC).", "Its runs, timed or not, include those on its reference."]}}